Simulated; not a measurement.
{"formula": "YPdSb", "space_group": "F-43m", "property": "point defect", "of": {"defect": "O on Sb's site"}, "method": {"name": "r²SCAN supercell at one k-point, searched from several starting structures in PBEsol, corrected for its size, and set against HSE06's band edges", "program": "VASP 6.6.1, with our DFT code for the band edges and the permittivity, and pydefect 0.10.1 for the correction"}, "notes": ["Charges from +1 to −1 were calculated, in a supercell of 48 atoms whose images lie 11.4 Å apart. There, at one mean-value k-point, away from Γ, VASP relaxed twelve defect structures with PBEsol, and then, with r²SCAN, the best at each charge that the defect held. A relaxation stops, often at its first step in the second functional, once it is predicted to gain under 4 meV more in the first or 8 meV in the second, and that gain is counted. One that runs out of steps may have up to 50 meV left. The size correction (after Kumagai and Oba) uses a static permittivity of 18.0.", "O₂ is taken as no richer than at 1000 K and 1 bar, and all else is at 0 K.", "Only the nearest neighbours are listed, so longer bonds may be left out."], "caution": "Some of these results are doubtful; see the notes after them.", "structure": {"cell": {"a": 6.575}, "sites": [["Y", "4a", 0, 0, 0], ["Pd", "4c", 0.25, 0.25, 0.25], ["Sb", "4b", 0.5, 0.5, 0.5]], "relaxed_in": "r²SCAN", "starting_structure": "a calculated one from the Materials Project"}, "values": {"host_band_gap_eV": 0.43, "stable_charges": [0, -1], "transition_levels": [{"charges": "0/-1", "above_valence_band_eV": 0.22, "below_conduction_band_eV": 0.22}], "formation_energy_with_fermi_level_at_valence_band_top_eV": {"+1": 4.27, "0": 4.09, "-1": 4.31}, "formation_energy_with_fermi_level_in_mid_gap_eV": 4.09, "growth_for_these_energies": {"favours_the_defect": "most", "chemical_potentials_from_elements_at_0_K_eV": {"O": -4.75, "Sb": -0.85}, "in_equilibrium_with": ["solid YPd₃ from the Materials Project", "solid Y₂O₃ from the Materials Project"]}, "unpaired_electrons": {"0": 1, "-1": 0}}, "ground_state": {"method": "r²SCAN", "program": "our DFT code", "energy_above_hull_meV_per_atom": 0, "magnetic_order": "none"}, "notes_on_the_results": {"notes": ["Aligned by the mean electrostatic potential, HSE06's valence-band top lies 0.12 eV below r²SCAN's, and its conduction-band bottom 0.01 eV above r²SCAN's, whose gap is 0.30 eV with the supercell's settings. These values leave out spin–orbit coupling, which narrows the ground state's gap by 0.08 eV. Unless it is said below, a deep level stays put while those edges move, so its depth changes by that edge's shift.", "No positive state was found to be stable in the gap (though the crossing (+1/0) lies only 0.18 eV inside the valence band). At a charge of −1 the electron has a wide orbital made of the band's own states, so that electron's energy is counted from the conduction-band bottom, and moves with it from r²SCAN to HSE06.", "At a charge of 0, with one unpaired electron and 60% of the atoms' spin on four Y and one Pd, it has 3 Y at 2.23 Å, where Sb had 4 Pd at 2.85 Å and 6 Y at 3.29 Å (of which 3 Y are now 4.41 Å away and 4 Pd are now 3.06 to 4.49 Å away), and lies 1.6 Å off the site. At a charge of −1, it has 3 Y at 2.20 Å, where Sb had 4 Pd at 2.85 Å and 6 Y at 3.29 Å (of which 3 Y are now 4.45 to 4.49 Å away and 4 Pd are now 3.08 to 4.55 Å away), and lies 1.7 Å off the site.", "At a charge of +1 it or the atoms near it can rearrange, but the best such structure that was found misses being stable by 0.18 eV where it comes nearest: it has 3 Y at 2.25 Å, where Sb had 4 Pd at 2.85 Å and 6 Y at 3.29 Å (of which 3 Y are now 4.37 Å away and 4 Pd are now 3.05 to 4.44 Å away), and lies 1.5 Å off the site.", "The following capture's numbers are only for information, and aren't settled, since a carrier has a wide orbital, which so small a cell confines. At a charge of −1 the defect can capture a hole from the valence-band top, which frees 0.22 eV. The atoms then move, by 1.1 amu^½ Å in mass-weighted distance, and give 0.08 eV to phonons, so the emission peaks at 0.14 eV. They relax too little within the cell for the phonons' energy to be told from noise, but by a classical estimate the band is 0.15 eV wide at half its height at 300 K. As it came, that energy is 23 meV, for a Huang–Rhys factor of 3.3, which is only for information. The two states' parabolas cross 0.07 eV up, which is the classical barrier to capture without light. Any error in HSE06's gap passes into these energies.", "This method has missed carriers that trap themselves on low-spin Co in its oxides, so it may miss one on Pd here, and a level near a band edge may in truth be deeper. At a charge of −1 the extra electrons spread widely from each of the search's usual starting structures that settled in PBEsol, whose conduction band lies too low. So four distorted starting structures were relaxed again at a k-point where that band lies 0.54 eV higher. None gave a settled structure with those electrons localised in the gap. A DX centre isn't ruled out.", "The remaining notes are on the crystal's structure and ground state.", "Without spin–orbit coupling, a narrow gap in r²SCAN of a compound of Sb, Te, Hg or Tl can be too wide as well as too narrow."], "on_the_method": {"known_error": "Twenty donors' levels were 0.15 eV from measured ones on average, but the seven deeper than 0.1 eV were 0.4 off and the worst 1.4; formation energies were 0.5 eV off for Schottky and Frenkel pairs, nearly all in halides, and a like calculation of neutral oxygen vacancies was 0.8 eV off."}}, "run_times": {"this_property": ["Our DFT code, r²SCAN single point (3 atoms, 5×5×5 k-mesh): 2 s on 4 vCPUs (AMD EPYC 9R45).", "Our DFT code, HSE06 single point with band energies (3 atoms, 6×6×6 k-mesh, bands at 1 k-point): 12 s on 16 vCPUs (AMD EPYC).", "Our DFT code, r²SCAN single point with band energies (3 atoms, 7×7×7 k-mesh, bands at 4 k-points): 3 s on 4 vCPUs (AMD EPYC).", "Our DFT code, r²SCAN DFPT Γ-point phonons, permittivity and Born charges with their ground state (3 atoms, 7×7×7 k-mesh, further k-points of its own for the field's response): 26 s on 4 vCPUs (AMD EPYC).", "pydefect, finite-size charge corrections, 13 runs: 2 s each on 4 vCPUs, summing to 26 s.", "Its runs, timed or not, include those on the perfect crystal, and any on an element, but not those behind its hull of competing phases."]}}